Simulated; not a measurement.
{"formula": "Mg2PSe", "space_group": "Cmmm", "property": "relaxed structure and formation energy", "method": {"name": "r²SCAN", "program": "dft", "known_error": "On compounds other than oxides and halides in our tests, it missed measured formation enthalpies by 0.06 eV per atom and volumes by 1.6% on average. Its competing phases and elements may have used any of our builds. Put on one zero, their energies agreed within 0.13 meV per atom in nine of ten, but about one magnetic run in fifty ended in another state."}, "notes": ["A learned potential took the relaxation's first steps, and DFT finished it. No distortion of lower symmetry was looked for, except any that an order of spins or orbitals brings, so the crystal may be unstable against one.", "The hull is built from a list of measured and predicted phases of these elements, in the same method. Most of those were relaxed by a learned potential and then loosely by DFT, which in a few left the potential's cell as it was.", "A label such as Mg1 counts that element's sites, in the structure's order.", "The formation energy is relative to hcp Mg, black P (measured enthalpies usually start from red P or else from white P, which lies higher) and trigonal Se.", "Our list of phases has no other structure of this formula, so none was compared.", "The gap in r²SCAN is typically 20 to 30% too narrow, by our tests."], "values": {"formation_energy_eV_per_atom": -0.988, "energy_above_hull_meV_per_atom": 108, "cohesive_energy_eV_per_atom": 3.32, "band_gap_eV": 1.65, "gap_is_direct": false, "least_direct_gap_eV": 1.68, "density_g_per_cm3": 3.1, "volume_Å3_per_atom": 21.24, "magnetic_order": "none", "dimensions_of_bonding": 3, "is_polar": false, "nearest_neighbours_Å": {"P–P": 2.19, "Mg–P": 2.46, "Mg–Se": 2.61}, "neighbours": {"Mg1": "2 P at 2.65 Å (180° apart) and 4 Se at 2.96 Å [MgP₂Se₄ octahedron, angles 82 to 98°]", "Mg2": "2 P at 2.46 Å and 2 Se at 2.61 Å [MgP₂Se₂ tetrahedron, angles 103 to 129°]", "P": "1 P at 2.19 Å and 4 Mg (2 at 2.46 and 2 at 2.65 Å)", "Se": "6 Mg (2 at 2.61 and 4 at 2.96 Å, the nearest two 77° apart)"}, "shortest_distances_of_other_pairs_Å": {"Mg–Mg": 3.24}, "lowest_mixture_of_other_formulas": [{"formula": "MgSe", "space_group": "P6_3mc", "share_of_atoms": 0.5, "formation_energy_eV_per_atom": -1.473, "structure_is_from": "the Materials Project"}, {"formula": "Mg3P2", "space_group": "Ia-3", "share_of_atoms": 0.375, "formation_energy_eV_per_atom": -0.824, "structure_is_from": "the Materials Project"}, {"formula": "MgP4", "space_group": "P2_1/c", "share_of_atoms": 0.125, "formation_energy_eV_per_atom": -0.399, "structure_is_from": "the Materials Project"}], "energy_above_that_mixture_meV_per_atom": 108}, "structure": {"cell": {"a": 7.556, "b": 10.117, "c": 4.446}, "sites": [["Mg", "4e", 0.25, 0.25, 0], ["Mg", "4h", 0.2145, 0, 0.5], ["P", "4g", 0.3553, 0, 0], ["Se", "4j", 0, 0.2025, 0.5]], "relaxed_in": "r²SCAN", "before_relaxation": {"source": "a calculated one from the Alexandria database", "space_group": "Cmmm", "cell": {"a": 7.585, "b": 10.131, "c": 4.49}, "sites": [["Mg", "4e", 0.25, 0.25, 0], ["Mg", "4h", 0.2159, 0, 0.5], ["P", "4g", 0.3555, 0, 0], ["Se", "4j", 0, 0.204, 0.5]]}}, "notes_on_the_results": {"notes": ["Through its 2 P and 4 Se, Mg1 shares edges with 8 Mg, and corners with 10 Mg (Mg–Se/P–Mg 122 to 161°). Through its 2 P and 2 Se, Mg2 shares edges with 5 Mg, and corners with 6 Mg (Mg–P/Se–Mg 122 to 129°).", "The MgSe in the mixture lies 11 meV per atom below a measured form, which is in space group Fm-3m (COD 9008673).", "No moments survive from a start with parallel spins.", "The band gap is indirect, from a point near k = (0.48, 0, 0) to a point near k = (0.34, 0, 0). At their nearest, the two edges' k-points lie 0.11 Å⁻¹ apart. The least direct gap lies at a point near k = (0.41, 0, 0). Here k is in the reciprocal axes of the conventional cell."]}, "run_times": {"relaxation_and_ground_state": ["The learned potential PET-MAD, first guess at the structure, which DFT may not use (8 atoms): 10 s on 4 vCPUs (Intel Xeon).", "r²SCAN single point, 2 runs (8 atoms): 7 s (54 k-points, spin-polarised) and 8 s (224 k-points) on 4 vCPUs (Intel Xeon).", "r²SCAN relaxation (8 atoms, 54 k-points, 5 steps): 15 s on 4 vCPUs (Intel Xeon).", "r²SCAN single point with band energies, 3 runs (8 atoms, 54 k-points): from 6 s (bands at 19 k-points) to 10 s (bands at 70 k-points) on 4 vCPUs (Intel Xeon), summing to 22 s.", "Together these used 4.1 vCPU-minutes."]}}